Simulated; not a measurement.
{"formula": "CuReO4", "space_group": "I4_1cd", "property": "electric field gradients and quadrupole couplings", "method": {"name": "r²SCAN", "program": "dft", "known_error": "In our tests on 74 crystals, 83 quadrupole couplings of various elements lay typically 10% from the measured ones, and within 25% four times in five, though small ones can be far off."}, "notes": ["The gradients are for atoms at rest. Vzz is the tensor's principal value of largest size. A coupling is the size of eQVzz/h, for the isotope's tabulated quadrupole moment Q (Stone, IAEA, INDC(NDS)-0833, 2021). A site's number counts its element's sites in the structure's order. The gradients are calculated with harder PAW data than usual, which can change the gradients at elements other than Re by about a tenth.", "Spin–orbit coupling is left out, which can move the gradients at and beside Re. In our tests it moved some heavy elements' by next to nothing, and Bi's in Bi₂Se₃ by over half.", "The remaining notes are on the crystal's structure and ground state.", "r²SCAN binds monovalent Cu in oxides too weakly against divalent Cu and the metal, by about 0.1 eV for each Cu atom in our test against measurement. So it makes Cu₂O unstable against CuO and Cu, though the real one is stable.", "r²SCAN puts Cu's and Ag's filled d levels too high, so such a compound's gap is typically 0.8 to 1.5 eV too narrow, and can close."], "caution": "Some of these results are doubtful; see the notes after them.", "values": {"sites": {"Cu": {"Vzz_1e21_V_per_m2": -2.32, "asymmetry": 0.9, "isotope": "63Cu", "quadrupole_coupling_size_MHz": 12.3, "highest_NQR_line_MHz": 6.96}, "Re": {"Vzz_1e21_V_per_m2": -4.34, "asymmetry": 0.25, "Vzz_axis": "at 31° to its shortest bond (to O)", "isotope": "187Re", "quadrupole_coupling_size_MHz": 204, "highest_NQR_line_MHz": 60.4}, "O1": {"Vzz_1e21_V_per_m2": 4.44, "asymmetry": 0.21, "isotope": "17O", "quadrupole_coupling_size_MHz": 2.75, "highest_NQR_line_MHz": 0.818}, "O2": {"Vzz_1e21_V_per_m2": 4.18, "asymmetry": 0.09, "isotope": "17O", "quadrupole_coupling_size_MHz": 2.59, "highest_NQR_line_MHz": 0.774}, "O3": {"Vzz_1e21_V_per_m2": 4.94, "asymmetry": 0.06, "isotope": "17O", "quadrupole_coupling_size_MHz": 3.06, "highest_NQR_line_MHz": 0.916}, "O4": {"Vzz_1e21_V_per_m2": 4.53, "asymmetry": 0.25, "isotope": "17O", "quadrupole_coupling_size_MHz": 2.8, "highest_NQR_line_MHz": 0.831}}}, "structure": {"cell": {"a": 13.77, "c": 7.533}, "sites": [["Cu", "16b", 0.1118, 0.1557, 0], ["Re", "16b", 0.1034, 0.3576, 0.6977], ["O", "16b", 0.0214, 0.3706, 0.1671], ["O", "16b", 0.0354, 0.1492, 0.5381], ["O", "16b", 0.1268, 0.2622, 0.8425], ["O", "16b", 0.1579, 0.3365, 0.4915]], "relaxed_in": "r²SCAN", "starting_structure": "a calculated one from the Materials Project"}, "ground_state": {"method": "r²SCAN", "program": "dft", "energy_above_hull_meV_per_atom": 1, "magnetic_order": "none"}, "notes_on_the_results": {"notes": ["By Löwdin's projections, Re's d orbitals hold 4.63 electrons, and dxy + dx²−y² − (dxz + dyz)/2 − dz² is 0.00, with z along the axis of Vzz. These counts move charge from anions to cations, so they compare only between sites with like neighbours, and to about 0.03 electron. A positive imbalance makes Vzz more positive, but uneven p orbitals, which aren't counted, often outweigh it.", "Where the asymmetry is near 1, Vzz's sign and axis say little."]}, "run_times": {"this_property": ["r²SCAN single point with electric field gradients (48 atoms, 81 k-points, 800 eV cutoff): 2.6 min on 16 vCPUs (AMD EPYC).", "r²SCAN single point (48 atoms, 81 k-points): 70 s on 16 vCPUs (AMD EPYC).", "Together these used 60 vCPU-minutes."]}}